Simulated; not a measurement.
{"formula": "Cu2Hg0.25Mn0.75SnS4", "space_group": "I-42m", "property": "random alloy", "of": {"alloy": "Cu2Hg1-xMnxSnS4", "x": 0.75}, "method": {"name": "r²SCAN on a special quasirandom cell of 128 atoms, at 0 K and without the entropy of mixing; the gap is HSE06's without spin–orbit coupling, from that cell's highest filled level to its lowest empty one", "program": "The DFT code, and icet 4.0 for the arrangement", "known_error": "We have no test on such alloys, and in our tests on seven alloys with a gap and no moments, whose interaction parameters were between 0 and 0.25 eV, those lay 0.03 eV from measured or fitted values on average, usually above."}, "notes": ["In our tests two codes' mixing energies differed by up to 1.3 meV per atom, which here would be 0.06 eV in the interaction parameter.", "Without a U, r²SCAN's gap in a compound with moments on an open d shell can be several times too narrow, or missing.", "r²SCAN can choose the wrong magnetic order for an end member, or give one to a crystal that really has none.", "Spin–orbit coupling is left out, which may narrow the gap.", "The cell holds only 4 Hg atoms, so it is a rough stand-in for a random alloy.", "The distances are means over each shared site's 4 nearest atoms."], "structure": {"cell": {"a": 5.506, "c": 10.846}, "sites": [["Cu", "4d", 0, 0.5, 0.25], [{"Hg": 0.25, "Mn": 0.75}, "2a", 0, 0, 0], ["Sn", "2b", 0, 0, 0.5], ["S", "8i", 0.249, 0.249, 0.3636]], "relaxed_in": "r²SCAN", "starting_structure": "one between the relaxed Cu2HgSnS4 and Cu2MnSnS4, both begun in the structure of Cu2HgSnS4, which is a calculated one from the Materials Project"}, "values": {"band_gap_eV": null, "mixing_energy_meV_per_atom": 1.2, "interaction_parameter_eV_per_shared_site": 0.05, "formation_energy_eV_per_atom": -0.548, "net_spin_moment_μB_per_atom": 0.0, "mean_sizes_of_spin_moments_in_atomic_spheres_μB": {"Mn": 4.16}, "density_g_per_cm3": 4.7, "volume_Å3_per_atom": 20.55, "volume_above_vegards_law_percent": -0.1, "mean_nearest_neighbour_distances_Å": {"Hg–S": 2.55, "Mn–S": 2.42}}, "ground_state": {"method": "r²SCAN", "program": "dft", "energy_above_hull_meV_per_atom": 11}, "notes_on_the_results": {"notes": ["Its gap in HSE06 has no value. The magnetic cell is over our size limit for HSE06, of about 1370 valence electrons.", "Among measured and predicted phases the hull is of Cu3SnS4 (I-42m), Cu2MnSn3S8 (R-3m), MnS (F-43m), Hg and SnS (Pnma), and lies 10 meV per atom below the end members in this structure, from which the mixing energy is taken.", "The cell's spins were started in the antiferromagnetic order that was found for Cu2MnSnS4. No other start was tried, so a lower state may exist, and a real alloy's spins may be disordered. The mixing energy is taken from each end member's own lowest state, which for Cu2HgSnS4 has no moments.", "The structure is the supercell's average, in Cu2HgSnS4's symmetry, and the atoms lie up to 0.12 Å from its sites. A learned potential took the relaxation's first steps, and DFT finished it.", "The formation energy is relative to fcc Cu, solid Hg, antiferromagnetic δ-Mn (lower in r²SCAN than its usual form), grey Sn and orthorhombic S₈.", "The MnS on the hull lies 45 meV per atom below its usual form, which is in space group Fm-3m (COD 9008675)."]}, "run_times": {"this_property": ["r²SCAN single point, 5 runs (8 atoms): from 10 s (200 k-points, light settings) to 21 s (600 k-points) on 4 vCPUs (AMD EPYC), summing to 73 s.", "r²SCAN relaxation (8 atoms, 245 k-points, 4 steps): 21 s on 4 vCPUs (AMD EPYC).", "r²SCAN single point with band energies, 3 runs (8 atoms, 245 k-points): from 10 s (bands at 11 k-points) to 24 s (bands at 115 k-points) on 4 vCPUs (AMD EPYC), summing to 44 s.", "r²SCAN single point with band energies (8 atoms, 245 k-points, bands at 394 k-points): 19 s on 16 vCPUs (AMD EPYC).", "r²SCAN single point with density of states (8 atoms, 147 k-points, 1,176-point k-mesh for the density of states): 19 s on 4 vCPUs (AMD EPYC).", "r²SCAN+SOC single point with density of states (8 atoms, 147 k-points, 1,176-point k-mesh for the density of states): 47 s on 16 vCPUs (AMD EPYC).", "r²SCAN+SOC single point with band energies (8 atoms, 147 k-points, bands at 10 k-points): 12 s on 16 vCPUs (AMD EPYC).", "The learned potential PET-OMat, first guess at the structure, which DFT may not use (8 atoms): 9 s on 4 vCPUs (AMD EPYC).", "r²SCAN single point, 7 runs (spin-polarised): from 9 s (8 atoms, 75 k-points, light settings) to 28 s (16 atoms, 64 k-points, light settings) on 4 vCPUs (AMD EPYC), summing to 2.0 min.", "r²SCAN single point, 2 runs (16 atoms, spin-polarised): 11 s (64 k-points, light settings) and 20 s (128 k-points) on 16 vCPUs (AMD EPYC).", "r²SCAN single point (128 atoms, 48 k-points, spin-polarised): 16 min on 32 vCPUs (Intel Xeon).", "r²SCAN relaxation (8 atoms, 245 k-points, spin-polarised, 5 steps): 15 s on 16 vCPUs (AMD EPYC).", "r²SCAN relaxation (128 atoms, 3×3×3 k-mesh, spin-polarised, 4 steps): 9.8 min on 32 vCPUs (AMD EPYC).", "r²SCAN single point with band energies, 2 runs (16 atoms, 128 k-points, spin-polarised): 15 s (bands at 5 k-points) and 51 s (bands at 141 k-points) on 16 vCPUs (AMD EPYC).", "r²SCAN single point with band energies, 2 runs (128 atoms, 48 k-points, spin-polarised): 16 min (bands at 8 k-points) and 25 min (bands at 48 k-points) on 32 vCPUs (Intel Xeon).", "The learned potential PET-OMat, relaxations of the shaken end members, with the choice of their supercell (128 atoms): 53 s on 4 vCPUs (AMD EPYC).", "icet and the learned potential PET-OMat, search for a special quasirandom structure, and its relaxation to start DFT from (128 atoms): 37 s on 4 vCPUs (AMD EPYC).", "Together these used 37 vCPU-hours.", "Of these, the runs added for a random alloy's supercell (methods run: r²SCAN, a learned potential) used 36 vCPU-hours.", "A calculation may also rest on runs that weren't added for it.", "Its runs, timed or not, include those on its pure end members."]}}